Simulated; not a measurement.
{"film": "amorphous In–Ga–Zn oxide (In:Ga:Zn = 2:1:1)", "defect": "an oxygen vacancy", "series": "Oxygen vacancies in amorphous In–Ga–Zn oxide (In:Ga:Zn = 2:1:1), from site to site", "method": "Plane-wave PAW DFT in our DFT code, at the one k-point (¼, ¼, ¼) and at the film's own fixed lattice. r²SCAN found the structures, with the middle of a smooth cutoff at 330 eV in the searches and then at 540 eV. HSE06, DD-PBE0 and HISS are single points at those structures, at 510 eV. DD-PBE0 has 1/ε∞ = 0.267 of exact exchange, by the film's calculated ε∞, and HISS is a double range-separated hybrid. An even number of electrons was relaxed without spin, and then tested for a lower magnetic state in r²SCAN, but in the hybrids only at saddles with a narrow gap. \"HSE06, relaxed\" is no single point, but has each structure converged again in HSE06. At each charge DFT relaxed starting structures about the site, and for a full shell that stayed there a learned potential proposed more. The lowest form at the site was taken, which needn't be the lowest in the cell. Where hops were searched, it then settled, step by step, into any lower minimum that it reaches with its electrons kept, either over less than 0.2 eV or, if that minimum is no hop away, by a way no higher than its lowest hop. Values are for the settled form unless they say otherwise. A vacancy lies at that O site of the perfect film which is left over when all O are matched to those by the least movement, so it can move while trapped electrons stay on some of the same metals. An ionised one often settles at another site, and its main level then includes that move. Annealing, which wasn't done, would let an ionised one find lower sites and the glass close up further about it, and so raise its levels. A formation energy has the Fermi level at the conduction edge, counts O from ½O₂ and H from ½H₂ at rest, and has Kumagai and Oba's correction for a charge's images. A level (q/q′) is the Fermi level at which those charges tie. Levels are counted from the same method's conduction edge in the perfect cell, with its atoms at rest, so a negative one is in the gap and a positive one in the band. That edge is at Γ, from a 2×2×2 mesh. Electrons that spread over more than a quarter of the atoms are the band's, and give no value. Atoms' shares and charges, lengths and harmonic wavenumbers are r²SCAN's. A free energy adds the ideal gas and three modes for each atom that comes or goes, and no other change in the film's vibrations or edges. To see whether the glass itself had relaxed, each full shell's form was undone, with any missing O put back in the best of up to 25 holes. A form one hop away wasn't, and may include such a gain. It's the end of one of the lowest few hops, and others may end lower. In, Ga and Zn count as bonded to O within 2.65, 2.35 and 2.5 Å, and to H within 2.45, 2.2 and 2.25. A bond to O is broken or made if it passes that by 0.15 Å on both sides. Coordinates are in Å from the O, the vacant site, the H or the middle of two H.", "film's_making": "The film is modelled by 8 cubic, periodic and stoichiometric cells of 171 atoms, with no surface and no hydrogen of their own. A learned potential cooled each from a melt, at 10 K/ps from 1,900 to 700 K, at no pressure. r²SCAN relaxed the cells to zero pressure, though a cube keeps a shear stress of about 1 GPa, and aged them: it put a vacancy (neutral, and +2) or a proton at each O, or a hydride beside each metal atom, relaxed, undid that and relaxed again, and kept any form that was over 0.04 eV lower with no O–O or metal–metal bond. A wider search can still find lower ones. A sputtered or ALD film isn't made so, and its structure may differ.", "known_errors": "At 34 sites r²SCAN's search was repeated with twice the effort and another seed. Of their 60 forms, 49 kept their energy within 0.05 eV. Seven came out lower, by up to 0.4 eV (about 30% of r²SCAN's gap), and four higher, by up to 0.75. Forms in five compositions were relaxed again in cells eight times as large, in r²SCAN at the lower cutoff and with no new search. Some bare vacancies then gave their electrons to the band, and fell by 0.4 to 1.5 eV (30% of r²SCAN's gap or more), so the small cell can hold forms that a film wouldn't. They were all three neutral ones whose filled level lay within 0.3 eV of the conduction edge, three of 13 from there to 0.7, and seven of nine at +1 within 0.6, but none of 13 deeper forms. With electrons kept at the defect, 39 levels moved by 0.05 eV (root mean square; 4% of that gap), and 81 formation energies by 0.06, but 20 others, in which more than five atoms move over 0.5 Å, by 0.18 (15%). At the same structures, 16 r²SCAN levels differed in VASP by 0.04 eV, and 40 formation energies by 0.07 (root mean squares; 3 and 5% of the gap). From each method's conduction edge, 29 levels lay on average 0.57 eV higher in r²SCAN than in the RPA with G₀W₀'s edge, and 0.40 higher in HSE06 (19 and 14% of G₀W₀'s gap). DD-PBE0's and HISS's differed from the RPA's by 2 and 5% of it (root mean squares), though their gaps are 17% wider. Where the ionised vacancy barely stays at its site, how far it settles depends on the search. ", "lab_check": "We found no measured thermodynamic level or formation energy of this defect in an amorphous film, so those and their trends with composition are unchecked. In crystalline ZnO, each method makes the vacancy deep, with no stable +1 charge, as is observed. Its filled level's depth there was 32% (1.0 eV) less than its absorption peak's energy in HSE06, which misses our bar of 0.8 eV, and 9 to 11% less in DD-PBE0 and HISS. With no bar set, 53 neutral vacancies' filled levels in amorphous InGaZnO₄ were compared with the mean optical depths of states in two sorts of transistor, which were put down to vacancies only by comparison with DFT. On average HSE06's were 17 and 31% too shallow, DD-PBE0's 36 and 13% too deep, and HISS's within 15%. HSE06's gap of amorphous InGaZnO₄ is 21% under measured ones, and DD-PBE0's and HISS's are 8 to 9% over.", "cell": {"atoms": "In36 Ga18 Zn18 O99", "side_Å": 13.0, "film's_density_g/cm³": 6.1}, "site": "cell 4, site 132 (In2Zn2), an O that was chosen at random, apart from its cell's others, but its defect then led to a lower form of the cell, in which it needn't be a typical one", "that_O_in_the_perfect_film": {"its_metals_(and_how_many_O_each_has)": "Zn at 1.89 Å (4 O), Zn at 1.96 Å (4 O), In at 2.09 Å (4 O), In at 2.14 Å (5 O)", "Bader_charge_e": -1.27, "electron's_potential_energy_over_the_mean_at_O_eV": -0.56, "atoms_within_3.5_Å_xyz": "O 0.00 0.00 0.00; Zn 0.31 1.86 0.16; Zn -1.60 0.04 1.12; In -0.69 -0.39 -1.93; In 1.36 -1.02 1.30; O -0.44 -1.40 2.26; O -1.09 2.43 -1.05; O -2.93 0.23 -0.20; O 2.42 0.75 1.51; O 0.05 -2.35 -1.86; O -2.06 -2.42 -0.03; O 0.66 0.75 -3.09; O 2.31 -2.35 0.15; O 1.82 2.62 -0.89"}, "cell's_gap_eV": {"r²SCAN": 1.32, "HSE06": 2.41, "DD-PBE0": 3.26, "HISS": 3.33, "HSE06, relaxed": 2.44}, "calculated_static_permittivity_in_the_correction": 13.8, "charges": [{"charge": "+2", "starting_structures": "28, of which 10 went to another place or bonding", "has_settled_at_another_O_site": {"its_metals_(and_how_many_O_each_has)": "Zn at 1.94 Å (4 O), In at 2.03 Å (5 O), In at 2.17 Å (6 O)", "Bader_charge_e": -1.26, "electron's_potential_energy_over_the_mean_at_O_eV": 0.54}, "from_the_chosen_site_Å": 2.86, "film's_change": {"furthest_move": "O by 2.73 Å", "move_over_0.5_Å": "5 O, 1 Zn and 1 In", "bonds_broken": "6 In–O and 2 Zn–O", "bonds_made": "4 In–O and 3 Zn–O"}, "atoms_within_3.5_Å_xyz": "In -0.61 2.02 0.67; Zn 1.67 -0.63 1.53; O 0.82 1.01 1.98; In 1.80 0.29 -1.58; O -0.12 0.42 -2.42; O 1.28 2.27 -0.49; O 1.05 -2.33 0.98; O -1.80 -2.02 0.75; O 2.87 0.15 0.20; In 0.44 -2.97 -0.88; O -2.22 1.01 1.97; Zn -0.53 -2.27 2.13; O 1.79 -1.82 -2.03; Zn 2.59 1.88 1.13; Ga -0.84 -1.10 -3.17; O -1.20 -2.55 -2.07", "formation_energy_eV": {"r²SCAN": 2.21, "HSE06": 2.33, "DD-PBE0": 3.1, "HISS": 3.35, "HSE06, relaxed": 2.43}, "of_which_the_images'_correction_in_r²SCAN_eV": 0.27, "a_lower_form_one_hop_away": {"hop": "the vacancy moves", "barrier_in_r²SCAN_eV": 0.5, "formation_energy_eV": {"r²SCAN": 1.85, "HSE06": 2.04, "DD-PBE0": 2.82, "HISS": 3.12}}, "formation_energy_at_the_chosen_site,_before_it_settles_eV": {"r²SCAN": 3.22, "HSE06": 3.43, "DD-PBE0": 4.22, "HISS": 4.59}}, {"charge": "+1", "starting_structures": "4, of which 3 gave electrons to the conduction band", "trapped_electrons": {"of_the_highest_filled_level": "In with 5 O has 13% (and gains 0.25 e), Zn with 3 O has 10% (and gains 0.18 e), Zn with 4 O has 10% (and gains 0.17 e)", "closest_of_those_metals": "Zn–Zn at 2.68 Å, against 2.81 in the perfect film"}, "film's_change": {"furthest_move": "O by 0.62 Å", "move_over_0.5_Å": "1 O", "bonds_broken": "1 In–O", "bonds_made": "1 Zn–O"}, "trapped_electrons'_Kohn–Sham_level_eV": {"r²SCAN": -0.34, "HSE06": -0.82, "DD-PBE0": -1.57, "HISS": -1.28, "HSE06, relaxed": -0.97}, "formation_energy_eV": {"r²SCAN": 3.68, "HSE06": 3.84, "DD-PBE0": 4.28, "HISS": 4.8, "HSE06, relaxed": 3.88}, "of_which_the_images'_correction_in_r²SCAN_eV": 0.1}, {"charge": "0", "starting_structures": "35", "trapped_electrons": {"of_the_highest_filled_level": "In with 3 O has 19% (and gains 0.69 e), In with 4 O has 13% (and gains 0.43 e)", "closest_of_those_metals": "In–In at 2.81 Å, against 3.88 in the perfect film"}, "film's_change": {"furthest_move": "Zn by 1.26 Å", "move_over_0.5_Å": "4 Zn, 5 O, 2 In and 1 Ga", "bonds_broken": "4 In–O, 1 Ga–O and 2 Zn–O", "bonds_made": "2 In–O, 1 Ga–O and 2 Zn–O"}, "atoms_within_3.5_Å_xyz": "In 1.06 -0.48 0.49; In -0.83 -0.35 -1.59; Zn -0.75 1.97 0.81; O -0.31 -1.19 2.02; Zn -2.17 -0.23 1.57; O -2.75 0.18 -0.21; O -1.18 2.50 -0.93; O 2.44 0.72 1.47; O 0.08 -2.32 -1.91; O 2.09 -2.25 0.27; O -1.98 -2.39 -0.15; O -1.60 1.35 2.39; O 0.35 0.78 -3.22; O 1.92 2.64 -0.93; Ga -1.34 -2.72 1.65", "trapped_electrons'_Kohn–Sham_level_eV": {"r²SCAN": -0.88, "HSE06": -1.52, "DD-PBE0": -2.31, "HISS": -2.1, "HSE06, relaxed": -1.61}, "formation_energy_eV": {"r²SCAN": 3.37, "HSE06": 3.21, "DD-PBE0": 3.27, "HISS": 3.73, "HSE06, relaxed": 3.23}, "a_lower_form_one_hop_away": {"hop": "the vacancy moves", "barrier_in_r²SCAN_eV": 1.79, "formation_energy_eV": {"r²SCAN": 2.83, "HSE06": 2.6, "DD-PBE0": 2.63, "HISS": 2.89}}}], "level_(+2/0)_from_the_conduction_edge_eV": {"r²SCAN": 0.58, "HSE06": 0.44, "DD-PBE0": 0.09, "HISS": 0.19, "HSE06, relaxed": 0.4}, "that_level_with_the_lower_forms_one_hop_away_eV": {"r²SCAN": 0.49, "HSE06": 0.28, "DD-PBE0": -0.09, "HISS": -0.11}, "stable_charge_at_the_conduction_edge,_before_any_hop": {"r²SCAN": "+2", "HSE06": "+2", "DD-PBE0": "+2", "HISS": "+2", "HSE06, relaxed": "+2"}, "those_methods_agree_on_it": true, "levels_with_every_charge_at_the_chosen_site_eV": {"(+2/0)": {"r²SCAN": 0.07, "HSE06": -0.11, "DD-PBE0": -0.47, "HISS": -0.43}, "(+2/+1)": {"r²SCAN": 0.46, "HSE06": 0.4, "DD-PBE0": 0.06, "HISS": 0.21}, "(+1/0)": {"r²SCAN": -0.31, "HSE06": -0.62, "DD-PBE0": -1.01, "HISS": -1.07, "HSE06, relaxed": -0.65}}, "correlation_energy_U_there,_the_second_electron's_level_less_the_first's_eV": {"r²SCAN": -0.77, "HSE06": -1.03, "DD-PBE0": -1.07, "HISS": -1.27}, "notes": ["Adding this defect and undoing it lowered the cell by 0.75 eV in r²SCAN, so the search began again from the lower cell, in which the chosen O may have moved, and all values are counted from that.", "At charge +1, in r²SCAN, the highest filled level lies over the conduction edge or within 0.6 eV of it, so in a larger cell the band may take its electrons.", "At charge +1, the program warns of unconfirmed_state in DD-PBE0, HISS and relaxed HSE06.", "At charge 0, the film doesn't go back once the defect is undone, but in r²SCAN stays 0.43 eV over where it began.", "In DD-PBE0 and HISS, the other charge is the stable one after that hop."], "note_on_the_runs": "A run of rough relaxations has up to four, with the time of all and the steps of the longest.", "run_times": ["rough r²SCAN relaxations of a search, in our DFT code, 138 runs (170 to 171 atoms): 51 to 1,010 s each on 8 vCPUs (AMD EPYC, Intel Xeon).", "relaxations with a learned potential, and not DFT, 8 runs (170 atoms): 5 to 9 s each on one shared H100.", "r²SCAN relaxation and single point, in our DFT code, 8 runs (170 to 171 atoms): 260 to 382 s each on 8 vCPUs (AMD EPYC, Intel Xeon).", "single points in HSE06, DD-PBE0, HISS, with the search for lower states, in our DFT code, 4 runs (170 to 171 atoms): 38 to 63 s each on one H200.", "HSE06 relaxation and single point, in our DFT code, 4 runs (170 to 171 atoms): 21 to 27 s each on one H200.", "rough r²SCAN relaxations of a search, in our DFT code, 2 runs (170 atoms): 465 to 879 s each on 4 vCPUs (AMD EPYC, Intel Xeon).", "single points in HSE06, DD-PBE0, HISS, with the search for lower states, in our DFT code (170 atoms): 200 s on one H100.", "HSE06 relaxation and single point, in our DFT code (170 atoms): 84 s on one H100.", "the molecule O₂ in each method, in our DFT code (2 atoms): 291 s on 8 vCPUs (AMD EPYC).", "r²SCAN force constants by finite differences, in our DFT code (171 atoms): 304 s on 8 vCPUs (AMD EPYC).", "single points in r²SCAN, HSE06, DD-PBE0, HISS, with the search for lower states, in our DFT code (171 atoms): 142 s on one H200.", "single points in HSE06, with the search for lower states, in our DFT code (171 atoms): 36 s on one H200.", "r²SCAN relaxation and single point, in our DFT code (171 atoms): 14 s on one H200."]}